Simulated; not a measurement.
{"formula": "VFe2Pd9", "space_group": "P4/mmm", "property": "magnetic ground state among collinear orders", "method": {"name": "r²SCAN", "program": "dft", "known_error": "On metals of V to Ni other than oxides and halides in our tests, it told rightly whether a magnet has a net moment or is an antiferromagnet in 82 of 96, made strong magnets' net moments 14% too large on average, and gave moments to 13 of 22 that have no magnetic order. Its competing phases and elements may have used any of our builds. Put on one zero, their energies agreed within 0.13 meV per atom in nine of ten, but about one magnetic run in fifty ended in another state."}, "notes": ["The moments are spins alone, and a site's is that within a sphere whose radius is about 0.4 of its atom's shortest bond.", "A label such as Pd1 counts that element's sites, in the structure's order.", "Moments that are too large can reverse the polarisation's sign, as they do in iron.", "r²SCAN puts the magnetic metals Cr, Fe and Co too low in energy beside many of their compounds, so one that has been made can seem unstable, most of all where that element is among its competing phases.", "In our tests r²SCAN made most magnetic metals' net moments too large, a few by over half. A weak moment can be several times too large, and even a large one may not be real."], "caution": "Some of these results are doubtful; see the notes after them.", "structure": {"cell": {"a": 3.855, "c": 11.655}, "sites": [["V", "1a", 0, 0, 0], ["Fe", "2g", 0, 0, 0.3348], ["Pd", "1c", 0.5, 0.5, 0], ["Pd", "2e", 0, 0.5, 0.5], ["Pd", "2h", 0.5, 0.5, 0.3332], ["Pd", "4i", 0, 0.5, 0.1666]], "relaxed_in": "r²SCAN", "starting_structure": "a calculated one from the Alexandria database"}, "values": {"magnetic_order": "ferromagnetic", "kind_of_order_is_decided_in_this_method": true, "net_moment_μB_per_formula_unit": 10.56, "magnetisation_T": 0.71, "site_moments_μB": {"V": 1.55, "Fe": 3.6, "Pd1": 0.04, "Pd2": 0.36, "Pd3": 0.31, "Pd4": 0.15}, "spin_polarisation_at_fermi_level_percent": -4, "list_of_orders": [{"order": "parallel spins", "energy_meV_per_magnetic_atom": 0}, {"order": "spins opposed in 1/5 of the Fe–Fe pairs at 3.85 Å, none of the V–V pairs at 3.86 Å and none of the Fe–V pairs at 3.90 Å", "energy_meV_per_magnetic_atom": 8.8}, {"order": "spins opposed in 1/5 of the Fe–Fe pairs at 3.85 Å, 1/4 of the V–V pairs at 3.86 Å and none of the Fe–V pairs at 3.90 Å", "energy_meV_per_magnetic_atom": 25}, {"order": "Fe opposed to V (spins opposed in none of the Fe–Fe pairs at 3.85 Å, none of the V–V pairs at 3.86 Å and all of the Fe–V pairs at 3.90 Å)", "energy_meV_per_magnetic_atom": 28}, {"order": "spins opposed in all of the Fe–Fe pairs at 3.85 Å, all of the V–V pairs at 3.86 Å and all of the Fe–V pairs at 3.90 Å", "energy_meV_per_magnetic_atom": 61}]}, "ground_state": {"method": "r²SCAN", "program": "dft", "energy_above_hull_meV_per_atom": 8}, "notes_on_the_results": {"notes": ["By their coarse meshes of k-points, the list's energies can be several meV off.", "The polarisation is averaged over about 0.1 eV, and is negative since it favours the minority spin.", "This is the lowest state found from 16 collinear starts. The list's distances and energies, per V or Fe atom, are from rougher runs with fewer k-points, on the structure relaxed from parallel spins. With the two compared states relaxed and with the full k-points, the best other state lies 9.8 meV per V or Fe atom higher. The list leaves out further states, from +29 up."]}}